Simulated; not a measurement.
{"formula": "Hf3Ni2Si3", "space_group": "Cmcm", "property": "plasma frequency and Fermi velocity", "method": {"name": "r²SCAN", "program": "The DFT code and BoltzTraP2 26.3.1", "known_error": "In our tests on 28 metals, its plasma frequencies missed the measured ones by 13% in the median and were mostly too high, most of all in the magnets Fe and FeSn, at 1.7 and 2.6 times the measured."}, "notes": ["BoltzTraP2 interpolated the bands from 428 irreducible k-points. The sums over the Fermi surface are at 300 K, without spin–orbit coupling. The plasma frequency is Drude's, unscreened. All electrons are taken to have one mean free path λ, which isn't calculated. Correlations that make electrons heavier are left out."], "values": {"plasma_frequency_eV": 3.35, "rms_fermi_velocity_1e5_m_per_s": 4.03, "resistivity_times_mean_free_path_1e-16_ohm_m2": 18.5, "lowest_plasma_frequency_eV": 2.67, "highest_plasma_frequency_eV": 3.65, "resistivity_times_mean_free_path_along_best_axis_1e-16_ohm_m2": 15.7, "resistivity_times_mean_free_path_along_worst_axis_1e-16_ohm_m2": 27.1}, "structure": {"cell": {"a": 3.825, "b": 9.801, "c": 12.854}, "sites": [["Hf", "4c", 0, 0.1336, 0.25], ["Hf", "8f", 0, 0.4264, 0.1177], ["Ni", "8f", 0, 0.2814, 0.5881], ["Si", "4c", 0, 0.8385, 0.25], ["Si", "8f", 0, 0.1118, 0.0407]], "relaxed_in": "r²SCAN", "starting_structure": "a measured one from the Crystallography Open Database"}, "ground_state": {"method": "r²SCAN", "program": "dft", "energy_above_hull_meV_per_atom": 0, "magnetic_order": "none"}, "notes_on_the_results": {"notes": ["The plasma frequency is 3.65 eV along c, 3.63 along b and 2.67 along a, with a root mean square of 3.35.", "The resistivity times λ is 15.7 × 10⁻¹⁶ Ω m² along b, 16.2 along c and 27.1 along a, with a harmonic mean of 18.5."]}, "run_times": {"this_property": ["r²SCAN single point with band energies, 5 runs (16 atoms, 192 k-points): from 10 s (bands at 68 k-points) to 28 s (bands at 320 k-points) on 16 vCPUs, summing to 1.9 min.", "BoltzTraP2, band interpolation and Boltzmann transport, 3 runs (16 atoms): from 3 s (9 bands, 68 irreducible k-points) to 4 s (9 bands, 428 irreducible k-points) on 4 vCPUs (Intel Xeon), summing to 10 s.", "Together these used 31 vCPU-minutes."]}}